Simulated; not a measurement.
{"material": "Cr on Ga₂AsSb(110)", "family": "semiconductors under one contact", "design": {"semiconductor": "Ga2AsSb", "face": "(110)", "contact": "Cr"}, "name": "Cr on Ga₂AsSb(110)", "semiconductor": "Ga2AsSb", "semiconductor_face": "(110)", "contact": "Cr", "contact_structure": "bcc", "contact_space_group": "Im-3m", "spin": "none, so any magnetic order is left out", "terminating_element": null, "segregated_element": null, "method": "Periodic cells of alternating semiconductor and contact, each with two interfaces and its own orientation of the contact, which takes the strain. The learned potential PET-MAD chose each cell's endings and arrangement. Our DFT code then relaxed all but the semiconductor's middle in r²SCAN (PAW, 480 eV). A barrier joins r²SCAN's Fermi level to the bulk's HSE06 band edges through the electrostatic potential in that middle, with spin–orbit coupling in the valence edge. It and the interface energy are means of the cell's two interfaces. The interface energy is against the bulk semiconductor and the strained contact, whose strain energy is the learned potential's, at the chemical potentials given, which are in the middle of any range that is left free, and against the pure element for any added atoms. That with no reservoir has each cell at the potentials that favour it least, of those that the two crystals allow with the difference between the two mixed elements held as given. A relaxation has settled once its forces are under 0.12 eV/Å and the next step promises under 0.03 eV, or once they are under 0.35 eV/Å and two steps have gained under 0.03 eV.", "check_against_measurements": {"summary": "The calculated electron barriers were compared with 84 published values, for cleanly laid metals and a few silicides on 16 semiconductors, and their difference between two semiconductors under one contact was 0.42 eV off (root mean square), or 0.38 eV without two partly finished cases. Diamond, SiC, GaN and ZnO were then set aside, as their barriers had been 0.6 to 1.2 eV off in separate checks of changing the contact, and on the other eleven it was 0.30 eV off, against 0.58 eV for predicting none, with barriers that were 0.16 eV too low on average, and nearly 0.4 eV on ZnS, ZnTe and CdTe. The difference between two contacts on one III–V crystal was worse than predicting none, and so was that between two nitrides or other such compounds on Si or Ge. On Ge, counting a later comparison, six of the seven contacts that were calculated under 0.35 eV measure 0.49 to 0.60. The ordered alloys, InAs, GaSb, AlSb, AlP, BP, BAs, BeTe, CdSe, the polar faces of CdS, compound contacts on any of these but Si and Ge, hole barriers, interface energies and the effect of changing the face are unchecked.", "properties": {"electron barrier": {"bar": "missed, with an error in a change of 0.42 eV, against a bar of 0.40 and 1.50 for predicting no change, once two partly finished cases are counted", "least_change_taken_as_resolved": "0.45 eV"}}, "failed": {"a barrier's change between two contacts on one III–V crystal": "an error in a change of 0.22 eV, against a bar of 0.40 and 0.17 for predicting no change", "a barrier's change between two nitrides or other such compounds on Si or Ge": "an error in a change of 0.36 eV, against a bar of 0.40 and 0.26 for predicting no change"}}, "notes": ["arsenic's chemical potential is against its layers as r²SCAN relaxed them, which lie much further apart than in grey arsenic", "every interface is clean and at 0 K; the search lets the outer 3 to 4 Å of each crystal mix, which for a reactive metal can take up most or all of the contact, as that may be only 11 Å thick", "the search is short and can miss the lowest arrangement, and the barriers have no image lowering or band bending", "the k-mesh is shifted to leave out the zone's centre, so states at a band's very edge aren't sampled; a negative barrier means that the Fermi level lies in the band, and its size is rough", "VASP supplied the band edges' small steps from the k-mesh to the true extrema, and the spin–orbit shift", "the two mixed elements' chemical potentials differ as the energies of formation of GaAs and GaSb do, or as nearly as the contact allows", "Ga₂AsSb is an ordered crystal, which stands for the alloy with equal parts", "a parent compound's calculated gap is 0.2 to 0.4 eV too narrow, so this crystal's is probably narrower than the real alloy's"], "caution": "Some of these results are doubtful; see the notes after them.", "electron_barrier_eV": -0.06, "hole_barrier_eV": 0.48, "hse06_band_gap_eV": 0.41, "interface_energy_J_per_m2": 1.57, "interface_energy_with_no_reservoir_J_per_m2": 1.6, "values_are": "means over the cells", "cells_without_a_result": 0, "barrier_standard_error_eV": 0.07, "barrier_standard_error_is": "from the 0.14 eV by which such a contact's cells usually scatter", "chemical_potentials_against_the_elements_eV": {"Ga": -0.2, "As": -0.63, "Sb": -0.2, "Cr": 0.0}, "cells": [{"contact_face": "(110)", "contact_strains_percent": [-1.6, -1.6], "area_angstrom2": 49.3, "formula": "As15Cr61Ga27Sb13", "electron_barrier_eV": -0.16, "hole_barrier_eV": 0.58, "interface_energy_J_per_m2": 1.68, "k_mesh": [4, 4, 1], "largest_force_eV_per_angstrom": 0.055, "relaxation_settled": true, "thickest_mixed_layer_angstrom": 0.1, "contact_atoms": 61, "contact_atoms_over_3.6_angstrom_from_the_semiconductors": 37, "structure_from_the_learned_potential": {"lattice_angstrom": [[4.176, 5.905, 0.0], [-4.176, 5.905, 0.0], [-0.655, -0.308, 41.783]], "species": ["Cr", "Cr", "Cr", "Cr", "Cr", "Cr", "Cr", "Cr", "Cr", "Cr", "Cr", "Cr", "Cr", "Cr", "Cr", "Cr", "Cr", "As", "Ga", "As", "As", "Ga", "Ga", "Ga", "Sb", "Sb", "As", "As", "Ga", "Ga", "Ga", "Ga", "Sb", "Sb", "As", "Ga", "As", "Ga", "Ga", "Sb", "Ga", "Sb", "As", "Ga", "As", "Ga", "Ga", "Sb", "Ga", "Sb", "As", "Ga", "As", "Ga", "Ga", "Sb", "Ga", "Sb", "As", "As", "Ga", "Ga", "Ga", "Sb", "Ga", "Sb", "Sb", "Ga", "As", "Ga", "As", "Ga", "Cr", "Cr", "Cr", "Cr", "Cr", "Cr", "Cr", "Cr", "Cr", "Cr", "Cr", "Cr", "Cr", "Cr", "Cr", "Cr", "Cr", "Cr", "Cr", "Cr", "Cr", "Cr", "Cr", "Cr", "Cr", "Cr", "Cr", "Cr", "Cr", "Cr", "Cr", "Cr", "Cr", "Cr", "Cr", "Cr", "Cr", "Cr", "Cr", "Cr", "Cr", "Cr", "Cr", "Cr"], "cartesian_positions_angstrom": [[-1.908, 4.568, -17.836], [-0.492, 2.562, -17.808], [0.882, 8.466, -17.786], [-0.497, 6.531, -17.762], [-3.307, 6.526, -17.756], [0.883, 4.559, -17.748], [2.278, 6.469, -17.752], [-0.508, 10.462, -17.742], [-1.896, 8.509, -17.699], [2.318, 8.436, -15.95], [-0.584, 4.475, -15.826], [0.933, 10.368, -15.794], [3.719, 6.529, -15.705], [-0.46, 8.563, -15.698], [0.818, 2.678, -15.69], [0.842, 6.527, -15.67], [2.264, 4.644, -15.621], [-1.916, 6.544, -15.624], [1.284, 8.489, -13.806], [0.489, 4.645, -13.76], [-0.232, 10.638, -13.695], [-1.924, 8.688, -13.578], [0.141, 5.717, -11.467], [-0.076, 11.802, -11.463], [2.039, 7.532, -11.49], [-2.012, 7.237, -11.438], [-0.044, 10.374, -9.409], [0.042, 4.382, -9.39], [-2.058, 8.908, -9.382], [2.061, 9.042, -9.366], [0.021, 5.792, -7.302], [-0.016, 11.723, -7.291], [2.08, 7.402, -7.324], [-2.075, 7.352, -7.296], [0.0, 10.334, -5.22], [2.088, 3.055, -5.22], [0.0, 4.429, -5.22], [-2.088, 3.055, -5.22], [0.0, 11.708, -3.132], [-2.088, 7.381, -3.132], [0.0, 5.803, -3.132], [2.088, 7.381, -3.132], [0.0, 10.334, -1.044], [2.088, 3.055, -1.044], [0.0, 4.429, -1.044], [-2.088, 3.055, -1.044], [0.0, 11.708, 1.044], [-2.088, 7.381, 1.044], [0.0, 5.803, 1.044], [2.088, 7.381, 1.044], [0.0, 10.334, 3.132], [2.088, 3.055, 3.132], [0.0, 4.429, 3.132], [-2.088, 3.055, 3.132], [0.0, 11.708, 5.22], [-2.088, 7.381, 5.22], [0.0, 5.803, 5.22], [2.088, 7.381, 5.22], [-0.02, 10.246, 7.22], [0.021, 4.481, 7.366], [-2.046, 3.111, 7.268], [-2.132, 8.933, 7.327], [-0.057, 11.724, 9.115], [2.154, 7.475, 9.392], [0.048, 5.857, 9.485], [-2.138, 7.323, 9.438], [-0.751, 10.787, 11.583], [1.57, 2.536, 11.773], [-0.025, 4.699, 11.761], [-1.202, 2.274, 11.846], [0.258, 8.173, 12.03], [-2.555, 6.177, 13.703], [1.64, 4.325, 13.724], [0.174, 6.224, 13.801], [3.08, 6.247, 13.844], [-1.147, 4.151, 13.891], [0.237, 10.037, 13.907], [0.215, 2.317, 13.912], [-1.174, 8.229, 13.95], [1.638, 8.164, 13.962], [1.63, 6.191, 15.856], [-2.551, 8.186, 15.866], [0.239, 4.27, 15.865], [-1.15, 10.17, 15.88], [-2.545, 4.261, 15.89], [-3.956, 6.203, 15.905], [-1.136, 6.205, 15.901], [-1.141, 2.259, 15.925], [0.23, 8.154, 15.925], [1.629, 8.171, 17.92], [0.232, 6.203, 17.925], [-1.156, 4.241, 17.932], [0.236, 10.142, 17.932], [-1.158, 8.187, 17.933], [-2.547, 6.217, 17.928], [3.024, 6.204, 17.927], [1.628, 4.246, 17.915], [0.239, 2.285, 17.92], [0.233, 8.174, 19.958], [-1.16, 6.214, 19.959], [-2.549, 4.238, 19.956], [-1.158, 10.148, 19.96], [-2.55, 8.187, 19.958], [-3.939, 6.214, 19.957], [1.626, 6.205, 19.957], [0.235, 4.242, 19.959], [-1.157, 2.268, 19.957], [-1.16, 8.185, 21.994], [-2.551, 6.233, 21.984], [0.232, 10.147, 21.986], [1.624, 4.234, 22.003], [0.234, 2.278, 21.994], [3.018, 6.198, 21.989], [0.229, 6.202, 21.99], [-1.158, 4.245, 21.981], [1.624, 8.162, 21.986]]}, "structure_relaxed_in_r2scan": {"lattice_angstrom": [[4.176, 5.905, 0.0], [-4.176, 5.905, 0.0], [-0.646, -0.248, 41.736]], "species": ["Cr", "Cr", "Cr", "Cr", "Cr", "Cr", "Cr", "Cr", "Cr", "Cr", "Cr", "Cr", "Cr", "Cr", "Cr", "Cr", "Cr", "As", "Ga", "As", "As", "Ga", "Ga", "Ga", "Sb", "Sb", "As", "As", "Ga", "Ga", "Ga", "Ga", "Sb", "Sb", "As", "Ga", "As", "Ga", "Ga", "Sb", "Ga", "Sb", "As", "Ga", "As", "Ga", "Ga", "Sb", "Ga", "Sb", "As", "Ga", "As", "Ga", "Ga", "Sb", "Ga", "Sb", "As", "As", "Ga", "Ga", "Ga", "Sb", "Ga", "Sb", "Sb", "Ga", "As", "Ga", "As", "Ga", "Cr", "Cr", "Cr", "Cr", "Cr", "Cr", "Cr", "Cr", "Cr", "Cr", "Cr", "Cr", "Cr", "Cr", "Cr", "Cr", "Cr", "Cr", "Cr", "Cr", "Cr", "Cr", "Cr", "Cr", "Cr", "Cr", "Cr", "Cr", "Cr", "Cr", "Cr", "Cr", "Cr", "Cr", "Cr", "Cr", "Cr", "Cr", "Cr", "Cr", "Cr", "Cr", "Cr", "Cr"], "cartesian_positions_angstrom": [[-1.911, 4.536, -17.788], [-0.5, 2.533, -17.781], [0.886, 8.434, -17.772], [-0.477, 6.488, -17.752], [-3.323, 6.482, -17.75], [0.881, 4.496, -17.725], [2.276, 6.431, -17.713], [-0.511, 10.409, -17.731], [-1.905, 8.45, -17.685], [2.337, 8.409, -15.922], [-0.539, 4.46, -15.823], [0.897, 10.332, -15.767], [3.7, 6.498, -15.7], [-0.474, 8.469, -15.733], [0.85, 2.606, -15.668], [0.859, 6.478, -15.662], [2.284, 4.582, -15.577], [-1.927, 6.472, -15.671], [1.145, 8.475, -13.796], [0.488, 4.606, -13.733], [-0.227, 10.749, -13.654], [-1.804, 8.706, -13.584], [0.152, 5.735, -11.438], [-0.079, 11.863, -11.437], [2.031, 7.573, -11.507], [-2.004, 7.28, -11.452], [-0.052, 10.414, -9.386], [0.035, 4.395, -9.361], [-2.057, 8.928, -9.393], [2.042, 9.069, -9.387], [0.025, 5.799, -7.3], [-0.02, 11.739, -7.287], [2.076, 7.432, -7.335], [-2.072, 7.371, -7.301], [0.0, 10.334, -5.22], [2.088, 3.055, -5.22], [0.0, 4.429, -5.22], [-2.088, 3.055, -5.22], [0.0, 11.708, -3.132], [-2.088, 7.381, -3.132], [0.0, 5.803, -3.132], [2.088, 7.381, -3.132], [0.0, 10.334, -1.044], [2.088, 3.055, -1.044], [0.0, 4.429, -1.044], [-2.088, 3.055, -1.044], [0.0, 11.708, 1.044], [-2.088, 7.381, 1.044], [0.0, 5.803, 1.044], [2.088, 7.381, 1.044], [0.0, 10.334, 3.132], [2.088, 3.055, 3.132], [0.0, 4.429, 3.132], [-2.088, 3.055, 3.132], [0.0, 11.708, 5.22], [-2.088, 7.381, 5.22], [0.0, 5.803, 5.22], [2.088, 7.381, 5.22], [-0.028, 10.227, 7.188], [0.018, 4.472, 7.335], [-2.05, 3.101, 7.277], [-2.144, 8.906, 7.345], [-0.077, 11.708, 9.09], [2.147, 7.476, 9.387], [0.068, 5.82, 9.496], [-2.136, 7.284, 9.451], [-0.782, 10.763, 11.598], [1.624, 2.477, 11.788], [-0.033, 4.654, 11.782], [-1.225, 2.206, 11.848], [0.268, 8.119, 12.027], [-2.553, 6.206, 13.707], [1.656, 4.346, 13.728], [0.172, 6.223, 13.827], [3.106, 6.258, 13.821], [-1.155, 4.187, 13.897], [0.245, 10.076, 13.912], [0.244, 2.374, 13.902], [-1.193, 8.266, 13.94], [1.63, 8.187, 13.968], [1.628, 6.211, 15.859], [-2.556, 8.205, 15.875], [0.237, 4.274, 15.889], [-1.151, 10.177, 15.884], [-2.547, 4.285, 15.888], [-3.954, 6.232, 15.898], [-1.138, 6.232, 15.9], [-1.151, 2.289, 15.923], [0.236, 8.187, 15.935], [1.63, 8.198, 17.909], [0.237, 6.223, 17.91], [-1.157, 4.262, 17.919], [0.236, 10.166, 17.917], [-1.155, 8.204, 17.928], [-2.548, 6.237, 17.92], [3.018, 6.225, 17.911], [1.626, 4.26, 17.905], [0.238, 2.298, 17.918], [0.233, 8.191, 19.943], [-1.158, 6.23, 19.941], [-2.546, 4.26, 19.942], [-1.154, 10.171, 19.944], [-2.549, 8.207, 19.941], [-3.94, 6.231, 19.936], [1.628, 6.227, 19.939], [0.238, 4.265, 19.939], [-1.154, 2.288, 19.94], [-1.157, 8.199, 21.96], [-2.547, 6.248, 21.956], [0.232, 10.169, 21.963], [1.632, 4.25, 21.979], [0.24, 2.297, 21.957], [3.02, 6.22, 21.975], [0.236, 6.217, 21.98], [-1.153, 4.262, 21.963], [1.628, 8.19, 21.972]]}}, {"contact_face": "(110)", "contact_strains_percent": [-1.6, -1.6], "area_angstrom2": 49.3, "formula": "As13Cr60Ga26Sb13", "electron_barrier_eV": 0.06, "hole_barrier_eV": 0.35, "interface_energy_J_per_m2": 1.67, "rough_electron_barriers_at_the_semiconductors_upper_and_lower_faces_from_the_field_in_its_middle_eV": [0.29, -0.18], "k_mesh": [4, 4, 1], "largest_force_eV_per_angstrom": 0.103, "relaxation_settled": true, "thickest_mixed_layer_angstrom": 0.1, "contact_atoms": 60, "contact_atoms_over_3.6_angstrom_from_the_semiconductors": 35, "structure_from_the_learned_potential": {"lattice_angstrom": [[4.176, 5.905, 0.0], [-4.176, 5.905, 0.0], [0.462, 3.216, 39.939]], "species": ["Cr", "Cr", "Cr", "Cr", "Cr", "Cr", "Cr", "Cr", "Cr", "Cr", "Cr", "Cr", "Cr", "Cr", "Cr", "Cr", "Cr", "As", "As", "Ga", "Ga", "Sb", "Ga", "Sb", "Sb", "Ga", "As", "As", "Ga", "Ga", "Ga", "Ga", "Sb", "Sb", "As", "Ga", "As", "Ga", "Ga", "Sb", "Ga", "Sb", "As", "Ga", "As", "Ga", "Ga", "Sb", "Ga", "Sb", "As", "Ga", "As", "Ga", "Ga", "Sb", "Ga", "Sb", "As", "As", "Ga", "Ga", "Sb", "Ga", "Ga", "Sb", "Ga", "Ga", "Cr", "Cr", "As", "Cr", "Cr", "Cr", "Cr", "Cr", "Cr", "Cr", "Cr", "Cr", "Cr", "Cr", "Cr", "Cr", "Cr", "Cr", "Cr", "Cr", "Cr", "Cr", "Cr", "Cr", "Cr", "Cr", "Cr", "Cr", "Cr", "Cr", "Cr", "Cr", "Cr", "Cr", "Cr", "Cr", "Cr", "Cr", "Cr", "Cr", "Cr", "Cr", "Cr", "Cr"], "cartesian_positions_angstrom": [[3.201, 6.546, -17.972], [0.442, 2.618, -17.937], [1.796, 4.575, -17.921], [0.849, 7.197, -17.928], [-2.806, 5.878, -17.897], [-1.438, 7.858, -17.89], [-0.036, 9.833, -17.887], [-1.913, 3.262, -17.887], [-0.515, 5.226, -17.871], [2.676, 7.812, -16.043], [-0.566, 11.156, -15.975], [1.346, 5.892, -15.909], [-0.011, 3.789, -15.908], [-0.901, 6.54, -15.872], [0.452, 8.499, -15.862], [-1.859, 9.255, -15.846], [-2.389, 4.634, -15.77], [-3.309, 7.226, -15.756], [-0.099, 10.178, -13.86], [2.208, 8.735, -13.858], [-1.255, 7.897, -13.803], [-0.208, 5.069, -13.727], [-0.051, 11.567, -11.613], [2.145, 7.425, -11.548], [-2.201, 7.376, -11.444], [-0.021, 5.964, -11.215], [0.015, 10.321, -9.445], [0.016, 4.441, -9.313], [2.119, 8.968, -9.411], [-2.083, 9.004, -9.372], [-0.001, 11.7, -7.314], [0.003, 5.828, -7.255], [2.096, 7.386, -7.324], [-2.094, 7.38, -7.319], [0.0, 10.334, -5.22], [2.088, 3.055, -5.22], [0.0, 4.429, -5.22], [-2.088, 3.055, -5.22], [0.0, 11.708, -3.132], [-2.088, 7.381, -3.132], [0.0, 5.803, -3.132], [2.088, 7.381, -3.132], [0.0, 10.334, -1.044], [2.088, 3.055, -1.044], [0.0, 4.429, -1.044], [-2.088, 3.055, -1.044], [0.0, 11.708, 1.044], [-2.088, 7.381, 1.044], [0.0, 5.803, 1.044], [2.088, 7.381, 1.044], [0.0, 10.334, 3.132], [2.088, 3.055, 3.132], [0.0, 4.429, 3.132], [-2.088, 3.055, 3.132], [0.0, 11.708, 5.22], [-2.088, 7.381, 5.22], [0.0, 5.803, 5.22], [2.088, 7.381, 5.22], [0.012, 4.326, 7.2], [-0.033, 10.371, 7.278], [2.047, 9.003, 7.276], [-2.065, 8.94, 7.312], [1.878, 7.345, 9.377], [0.376, 5.167, 9.507], [-0.427, 11.267, 9.669], [-2.003, 6.356, 9.68], [-1.808, 9.044, 9.789], [1.698, 9.16, 11.702], [0.323, 7.083, 11.755], [1.396, 4.529, 11.819], [-0.011, 2.556, 11.87], [2.718, 6.533, 11.867], [-0.886, 5.193, 11.888], [-0.63, 9.822, 11.89], [-3.312, 5.783, 11.905], [-1.842, 7.783, 11.962], [2.274, 7.775, 13.875], [0.893, 5.839, 13.88], [3.185, 5.16, 13.887], [-0.013, 8.46, 13.883], [-1.437, 6.485, 13.887], [-2.839, 4.525, 13.905], [1.801, 3.198, 13.929], [-0.516, 3.889, 13.928], [0.422, 1.222, 13.946], [0.419, 7.14, 15.917], [-0.964, 5.171, 15.928], [1.354, 4.513, 15.937], [1.809, 9.107, 15.941], [-0.055, 2.542, 15.945], [-1.892, 7.794, 15.941], [2.729, 6.48, 15.928], [-3.296, 5.822, 15.918], [-0.512, 9.758, 15.937], [0.884, 5.823, 17.965], [-0.51, 3.855, 17.964], [1.81, 3.198, 17.97], [2.267, 7.789, 17.963], [0.419, 1.233, 17.97], [-1.44, 6.478, 17.965], [3.208, 5.169, 17.969], [-2.829, 4.511, 17.96], [-0.049, 8.446, 17.967], [1.358, 4.513, 19.989], [-0.046, 2.541, 19.994], [-1.899, 7.795, 20.015], [2.747, 6.482, 19.992], [-3.297, 5.824, 20.006], [-0.98, 5.167, 19.99], [-0.512, 9.759, 19.988], [1.795, 9.1, 19.998], [0.411, 7.13, 20.003]]}, "structure_relaxed_in_r2scan": {"lattice_angstrom": [[4.176, 5.905, 0.0], [-4.176, 5.905, 0.0], [0.457, 3.235, 39.904]], "species": ["Cr", "Cr", "Cr", "Cr", "Cr", "Cr", "Cr", "Cr", "Cr", "Cr", "Cr", "Cr", "Cr", "Cr", "Cr", "Cr", "Cr", "As", "As", "Ga", "Ga", "Sb", "Ga", "Sb", "Sb", "Ga", "As", "As", "Ga", "Ga", "Ga", "Ga", "Sb", "Sb", "As", "Ga", "As", "Ga", "Ga", "Sb", "Ga", "Sb", "As", "Ga", "As", "Ga", "Ga", "Sb", "Ga", "Sb", "As", "Ga", "As", "Ga", "Ga", "Sb", "Ga", "Sb", "As", "As", "Ga", "Ga", "Sb", "Ga", "Ga", "Sb", "Ga", "Ga", "Cr", "Cr", "As", "Cr", "Cr", "Cr", "Cr", "Cr", "Cr", "Cr", "Cr", "Cr", "Cr", "Cr", "Cr", "Cr", "Cr", "Cr", "Cr", "Cr", "Cr", "Cr", "Cr", "Cr", "Cr", "Cr", "Cr", "Cr", "Cr", "Cr", "Cr", "Cr", "Cr", "Cr", "Cr", "Cr", "Cr", "Cr", "Cr", "Cr", "Cr", "Cr", "Cr", "Cr"], "cartesian_positions_angstrom": [[3.218, 6.533, -17.968], [0.43, 2.612, -17.958], [1.816, 4.561, -17.904], [0.862, 7.18, -17.909], [-2.795, 5.845, -17.907], [-1.446, 7.838, -17.878], [-0.038, 9.809, -17.909], [-1.908, 3.249, -17.904], [-0.507, 5.202, -17.891], [2.676, 7.821, -16.048], [-0.542, 11.14, -15.983], [1.34, 5.87, -15.898], [0.001, 3.788, -15.904], [-0.908, 6.51, -15.867], [0.488, 8.494, -15.88], [-1.862, 9.238, -15.887], [-2.415, 4.637, -15.789], [-3.306, 7.222, -15.828], [-0.136, 10.197, -13.828], [2.148, 8.696, -13.844], [-1.214, 7.893, -13.823], [-0.289, 5.033, -13.706], [-0.047, 11.56, -11.582], [2.144, 7.425, -11.53], [-2.193, 7.398, -11.474], [-0.024, 5.979, -11.186], [0.02, 10.332, -9.407], [0.02, 4.443, -9.289], [2.123, 8.972, -9.411], [-2.078, 9.005, -9.391], [0.001, 11.701, -7.306], [0.004, 5.831, -7.249], [2.099, 7.396, -7.323], [-2.092, 7.394, -7.327], [0.0, 10.334, -5.22], [2.088, 3.055, -5.22], [0.0, 4.429, -5.22], [-2.088, 3.055, -5.22], [0.0, 11.708, -3.132], [-2.088, 7.381, -3.132], [0.0, 5.803, -3.132], [2.088, 7.381, -3.132], [0.0, 10.334, -1.044], [2.088, 3.055, -1.044], [0.0, 4.429, -1.044], [-2.088, 3.055, -1.044], [0.0, 11.708, 1.044], [-2.088, 7.381, 1.044], [0.0, 5.803, 1.044], [2.088, 7.381, 1.044], [0.0, 10.334, 3.132], [2.088, 3.055, 3.132], [0.0, 4.429, 3.132], [-2.088, 3.055, 3.132], [0.0, 11.708, 5.22], [-2.088, 7.381, 5.22], [0.0, 5.803, 5.22], [2.088, 7.381, 5.22], [-0.002, 4.336, 7.19], [-0.042, 10.365, 7.269], [2.042, 9.02, 7.282], [-2.08, 8.927, 7.324], [1.879, 7.317, 9.369], [0.391, 5.123, 9.518], [-0.4, 11.222, 9.664], [-1.997, 6.334, 9.685], [-1.84, 9.047, 9.787], [1.668, 9.167, 11.647], [0.318, 7.086, 11.744], [1.373, 4.523, 11.839], [-0.017, 2.546, 11.872], [2.723, 6.506, 11.871], [-0.889, 5.171, 11.891], [-0.635, 9.824, 11.858], [-3.331, 5.777, 11.899], [-1.858, 7.777, 11.942], [2.27, 7.792, 13.838], [0.904, 5.832, 13.878], [3.183, 5.161, 13.904], [-0.017, 8.449, 13.848], [-1.427, 6.489, 13.884], [-2.844, 4.518, 13.885], [1.788, 3.201, 13.888], [-0.52, 3.887, 13.927], [0.428, 1.212, 13.928], [0.421, 7.149, 15.889], [-0.97, 5.17, 15.91], [1.343, 4.521, 15.922], [1.802, 9.106, 15.926], [-0.055, 2.544, 15.928], [-1.891, 7.794, 15.908], [2.73, 6.485, 15.908], [-3.294, 5.827, 15.897], [-0.52, 9.763, 15.898], [0.881, 5.827, 17.936], [-0.511, 3.858, 17.939], [1.81, 3.206, 17.939], [2.268, 7.791, 17.946], [0.419, 1.234, 17.939], [-1.44, 6.488, 17.937], [3.209, 5.173, 17.933], [-2.83, 4.509, 17.935], [-0.054, 8.452, 17.937], [1.356, 4.519, 19.944], [-0.044, 2.545, 19.963], [-1.904, 7.801, 19.973], [2.745, 6.482, 19.959], [-3.3, 5.824, 19.981], [-0.983, 5.172, 19.958], [-0.508, 9.758, 19.966], [1.802, 9.106, 19.964], [0.419, 7.141, 19.975]]}}, {"contact_face": "(100)", "contact_strains_percent": [4.4, -1.6], "area_angstrom2": 49.3, "formula": "As14Cr52Ga27Sb12", "electron_barrier_eV": -0.06, "hole_barrier_eV": 0.47, "interface_energy_J_per_m2": 1.4, "k_mesh": [4, 4, 1], "largest_force_eV_per_angstrom": 0.068, "relaxation_settled": true, "thickest_mixed_layer_angstrom": 0.0, "contact_atoms": 52, "contact_atoms_over_3.6_angstrom_from_the_semiconductors": 28, "structure_from_the_learned_potential": {"lattice_angstrom": [[0.0, 5.905, 0.0], [-8.351, 0.0, 0.0], [3.447, 1.758, 38.847]], "species": ["Cr", "Cr", "Cr", "Cr", "Cr", "Cr", "Cr", "Cr", "Cr", "Cr", "Cr", "Cr", "Cr", "Cr", "Cr", "Cr", "Cr", "Cr", "Cr", "Ga", "Ga", "As", "As", "Ga", "Sb", "Ga", "Ga", "Sb", "As", "As", "Ga", "Ga", "Ga", "Ga", "Sb", "Sb", "As", "Ga", "As", "Ga", "Ga", "Sb", "Ga", "Sb", "As", "Ga", "As", "Ga", "Ga", "Sb", "Ga", "Sb", "As", "Ga", "As", "Ga", "Ga", "Sb", "Ga", "Sb", "As", "As", "Ga", "Ga", "Ga", "Ga", "Sb", "Sb", "As", "Ga", "As", "Ga", "Cr", "Cr", "Cr", "Cr", "Cr", "Cr", "Cr", "Cr", "Cr", "Cr", "Cr", "Cr", "Cr", "Cr", "Cr", "Cr", "Cr", "Cr", "Cr", "Cr", "Cr", "Cr", "Cr", "Cr", "Cr", "Cr", "Cr", "Cr", "Cr", "Cr", "Cr", "Cr", "Cr"], "cartesian_positions_angstrom": [[-4.884, 0.806, -18.314], [-7.673, 0.806, -18.307], [-4.884, 3.756, -18.305], [-7.674, 3.755, -18.298], [-2.104, 0.819, -18.28], [-2.104, 3.74, -18.274], [-6.277, 5.231, -16.921], [-3.485, 5.234, -16.873], [-0.72, 5.233, -16.867], [-6.278, 2.279, -16.838], [-0.718, 2.285, -16.819], [-3.487, 2.285, -16.821], [-4.906, 0.776, -15.528], [-7.652, 0.776, -15.523], [-4.915, 3.779, -15.501], [-7.64, 3.779, -15.497], [-2.103, 0.651, -15.462], [-2.106, 3.896, -15.44], [-6.28, 5.29, -14.24], [-3.476, 2.277, -14.058], [-0.734, 2.281, -14.052], [-3.712, 5.209, -13.892], [-0.494, 5.205, -13.888], [-6.278, 2.312, -13.925], [-2.077, 1.736, -11.52], [-0.136, 5.825, -11.432], [-4.031, 5.836, -11.432], [-6.261, 1.347, -11.482], [-4.162, 4.427, -9.389], [-0.005, 4.426, -9.385], [-6.26, 3.057, -9.432], [-2.083, 3.099, -9.307], [-8.33, 5.806, -7.295], [-4.193, 5.804, -7.297], [-6.261, 1.495, -7.325], [-2.087, 1.449, -7.297], [-4.176, 4.429, -5.22], [-6.264, 3.055, -5.22], [-8.351, 4.429, -5.22], [-2.088, 3.055, -5.22], [-4.176, 5.803, -3.132], [-6.264, 1.476, -3.132], [-8.351, 5.803, -3.132], [-2.088, 1.476, -3.132], [-4.176, 4.429, -1.044], [-6.264, 3.055, -1.044], [-8.351, 4.429, -1.044], [-2.088, 3.055, -1.044], [-4.176, 5.803, 1.044], [-6.264, 1.476, 1.044], [-8.351, 5.803, 1.044], [-2.088, 1.476, 1.044], [-4.176, 4.429, 3.132], [-6.264, 3.055, 3.132], [-8.351, 4.429, 3.132], [-2.088, 3.055, 3.132], [-4.176, 5.803, 5.22], [-6.264, 1.476, 5.22], [-8.351, 5.803, 5.22], [-2.088, 1.476, 5.22], [-8.331, 4.385, 7.206], [-4.193, 4.428, 7.351], [-2.096, 3.08, 7.303], [-6.251, 3.018, 7.35], [-8.322, 5.908, 9.101], [-4.224, 5.882, 9.385], [-2.084, 1.494, 9.429], [-6.284, 1.587, 9.635], [-8.245, 4.095, 10.825], [-1.53, 2.458, 11.917], [-4.203, 5.479, 11.966], [-4.247, 2.582, 12.029], [-6.86, 2.583, 12.105], [-6.897, 5.677, 12.106], [-1.496, 5.528, 12.162], [-0.045, 4.081, 13.395], [-0.009, 1.053, 13.392], [-5.637, 4.061, 13.473], [-2.808, 4.08, 13.501], [-5.6, 1.079, 13.507], [-2.841, 1.032, 13.553], [-1.436, 2.573, 14.816], [-4.211, 2.559, 14.874], [-7.003, 5.51, 14.868], [-7.008, 2.568, 14.875], [-4.211, 5.52, 14.904], [-1.44, 5.518, 14.892], [-2.827, 4.032, 16.306], [-0.046, 4.038, 16.28], [-5.617, 4.031, 16.302], [-2.824, 1.081, 16.316], [-0.046, 1.089, 16.27], [-5.618, 1.096, 16.311], [-4.223, 2.56, 17.713], [-1.438, 2.559, 17.69], [-7.007, 2.564, 17.713], [-4.225, 5.513, 17.719], [-1.437, 5.514, 17.711], [-7.008, 5.515, 17.712], [-5.618, 1.085, 19.151], [-2.83, 1.084, 19.136], [-0.046, 1.085, 19.137], [-5.62, 4.037, 19.16], [-2.831, 4.038, 19.155], [-0.044, 4.038, 19.15]]}, "structure_relaxed_in_r2scan": {"lattice_angstrom": [[0.0, 5.905, 0.0], [-8.351, 0.0, 0.0], [3.456, 1.755, 38.799]], "species": ["Cr", "Cr", "Cr", "Cr", "Cr", "Cr", "Cr", "Cr", "Cr", "Cr", "Cr", "Cr", "Cr", "Cr", "Cr", "Cr", "Cr", "Cr", "Cr", "Ga", "Ga", "As", "As", "Ga", "Sb", "Ga", "Ga", "Sb", "As", "As", "Ga", "Ga", "Ga", "Ga", "Sb", "Sb", "As", "Ga", "As", "Ga", "Ga", "Sb", "Ga", "Sb", "As", "Ga", "As", "Ga", "Ga", "Sb", "Ga", "Sb", "As", "Ga", "As", "Ga", "Ga", "Sb", "Ga", "Sb", "As", "As", "Ga", "Ga", "Ga", "Ga", "Sb", "Sb", "As", "Ga", "As", "Ga", "Cr", "Cr", "Cr", "Cr", "Cr", "Cr", "Cr", "Cr", "Cr", "Cr", "Cr", "Cr", "Cr", "Cr", "Cr", "Cr", "Cr", "Cr", "Cr", "Cr", "Cr", "Cr", "Cr", "Cr", "Cr", "Cr", "Cr", "Cr", "Cr", "Cr", "Cr", "Cr", "Cr"], "cartesian_positions_angstrom": [[-4.886, 0.806, -18.32], [-7.671, 0.81, -18.303], [-4.884, 3.756, -18.3], [-7.666, 3.761, -18.305], [-2.097, 0.814, -18.288], [-2.103, 3.746, -18.293], [-6.276, 5.225, -16.947], [-3.485, 5.234, -16.869], [-0.716, 5.234, -16.869], [-6.28, 2.275, -16.857], [-0.73, 2.284, -16.874], [-3.482, 2.284, -16.876], [-4.899, 0.784, -15.542], [-7.658, 0.781, -15.53], [-4.91, 3.774, -15.522], [-7.641, 3.775, -15.526], [-2.097, 0.65, -15.498], [-2.105, 3.905, -15.464], [-6.279, 5.267, -14.258], [-3.464, 2.279, -14.092], [-0.739, 2.286, -14.083], [-3.734, 5.207, -13.918], [-0.468, 5.199, -13.911], [-6.275, 2.318, -13.922], [-2.084, 1.792, -11.575], [-0.167, 5.838, -11.416], [-4.015, 5.846, -11.422], [-6.268, 1.351, -11.483], [-4.164, 4.428, -9.38], [-0.013, 4.426, -9.375], [-6.264, 3.055, -9.452], [-2.089, 3.086, -9.321], [-8.332, 5.809, -7.296], [-4.196, 5.808, -7.298], [-6.263, 1.503, -7.326], [-2.089, 1.449, -7.296], [-4.176, 4.429, -5.22], [-6.264, 3.055, -5.22], [-8.351, 4.429, -5.22], [-2.088, 3.055, -5.22], [-4.176, 5.803, -3.132], [-6.264, 1.476, -3.132], [-8.351, 5.803, -3.132], [-2.088, 1.476, -3.132], [-4.176, 4.429, -1.044], [-6.264, 3.055, -1.044], [-8.351, 4.429, -1.044], [-2.088, 3.055, -1.044], [-4.176, 5.803, 1.044], [-6.264, 1.476, 1.044], [-8.351, 5.803, 1.044], [-2.088, 1.476, 1.044], [-4.176, 4.429, 3.132], [-6.264, 3.055, 3.132], [-8.351, 4.429, 3.132], [-2.088, 3.055, 3.132], [-4.176, 5.803, 5.22], [-6.264, 1.476, 5.22], [-8.351, 5.803, 5.22], [-2.088, 1.476, 5.22], [-8.332, 4.36, 7.175], [-4.201, 4.44, 7.357], [-2.111, 3.078, 7.31], [-6.25, 2.99, 7.386], [-8.333, 5.889, 9.07], [-4.226, 5.893, 9.4], [-2.078, 1.509, 9.421], [-6.298, 1.593, 9.675], [-8.269, 4.128, 10.833], [-1.529, 2.431, 11.909], [-4.19, 5.475, 11.988], [-4.27, 2.585, 12.093], [-6.887, 2.59, 12.124], [-6.908, 5.666, 12.12], [-1.496, 5.524, 12.19], [-0.04, 4.064, 13.413], [0.008, 1.059, 13.423], [-5.643, 4.086, 13.496], [-2.805, 4.07, 13.522], [-5.585, 1.049, 13.523], [-2.835, 1.031, 13.548], [-1.42, 2.578, 14.822], [-4.216, 2.56, 14.911], [-6.999, 5.506, 14.876], [-7.0, 2.572, 14.912], [-4.201, 5.522, 14.904], [-1.422, 5.529, 14.917], [-2.814, 4.031, 16.312], [-0.034, 4.036, 16.263], [-5.612, 4.034, 16.301], [-2.817, 1.078, 16.302], [-0.04, 1.092, 16.274], [-5.607, 1.092, 16.311], [-4.217, 2.562, 17.702], [-1.425, 2.557, 17.662], [-6.991, 2.563, 17.708], [-4.213, 5.513, 17.692], [-1.43, 5.512, 17.704], [-7.006, 5.513, 17.683], [-5.601, 1.079, 19.125], [-2.821, 1.079, 19.085], [-0.042, 1.082, 19.116], [-5.612, 4.031, 19.11], [-2.823, 4.035, 19.128], [-0.034, 4.032, 19.1]]}}, {"contact_face": "(110)", "contact_strains_percent": [4.4, 4.4], "area_angstrom2": 49.3, "formula": "As12Cr54Ga26Sb12", "electron_barrier_eV": -0.09, "hole_barrier_eV": 0.5, "interface_energy_J_per_m2": 1.53, "rough_electron_barriers_at_the_semiconductors_upper_and_lower_faces_from_the_field_in_its_middle_eV": [0.02, -0.2], "k_mesh": [4, 4, 1], "largest_force_eV_per_angstrom": 0.118, "relaxation_settled": true, "thickest_mixed_layer_angstrom": 0.0, "contact_atoms": 54, "contact_atoms_over_3.6_angstrom_from_the_semiconductors": 32, "structure_from_the_learned_potential": {"lattice_angstrom": [[4.176, 5.905, 0.0], [-4.176, 5.905, 0.0], [-0.008, 5.112, 38.851]], "species": ["Cr", "Cr", "Cr", "Cr", "Cr", "Cr", "Cr", "Cr", "Cr", "Cr", "Cr", "Cr", "Cr", "Cr", "Cr", "Ga", "Ga", "Ga", "Sb", "Sb", "As", "As", "Ga", "Ga", "Ga", "Ga", "Sb", "Sb", "As", "Ga", "As", "Ga", "Ga", "Sb", "Ga", "Sb", "As", "Ga", "As", "Ga", "Ga", "Sb", "Ga", "Sb", "As", "Ga", "As", "Ga", "Ga", "Sb", "Ga", "Sb", "As", "As", "Ga", "Ga", "Ga", "Ga", "Sb", "Sb", "Ga", "Ga", "As", "As", "Ga", "Cr", "Cr", "Cr", "Cr", "Cr", "Cr", "Cr", "Cr", "Cr", "Cr", "Cr", "Cr", "Cr", "Cr", "Cr", "Cr", "Cr", "Cr", "Cr", "Cr", "Cr", "Cr", "Cr", "Cr", "Cr", "Cr", "Cr", "Cr", "Cr", "Cr", "Cr", "Cr", "Cr", "Cr", "Cr", "Cr", "Cr", "Cr", "Cr"], "cartesian_positions_angstrom": [[0.007, 2.758, -15.676], [0.009, 8.604, -15.639], [0.007, 5.717, -15.618], [0.009, 11.694, -15.611], [-2.09, 7.206, -15.585], [-2.134, 4.297, -15.583], [2.103, 7.204, -15.583], [2.15, 4.298, -15.575], [-2.209, 8.694, -13.825], [2.229, 8.7, -13.822], [0.002, 4.258, -13.776], [2.01, 5.694, -13.666], [-1.985, 5.692, -13.66], [0.003, 7.235, -13.624], [0.008, 1.339, -13.6], [0.009, 10.044, -13.559], [0.005, 5.438, -11.658], [0.003, 11.536, -11.543], [2.057, 7.484, -11.572], [-2.053, 7.486, -11.57], [0.006, 10.335, -9.4], [0.005, 4.444, -9.39], [2.104, 8.973, -9.368], [-2.092, 8.974, -9.366], [0.002, 11.715, -7.292], [0.002, 5.804, -7.288], [2.087, 7.373, -7.312], [-2.082, 7.373, -7.312], [0.0, 10.334, -5.22], [2.088, 3.055, -5.22], [0.0, 4.429, -5.22], [-2.088, 3.055, -5.22], [0.0, 11.708, -3.132], [-2.088, 7.381, -3.132], [0.0, 5.803, -3.132], [2.088, 7.381, -3.132], [0.0, 10.334, -1.044], [2.088, 3.055, -1.044], [0.0, 4.429, -1.044], [-2.088, 3.055, -1.044], [0.0, 11.708, 1.044], [-2.088, 7.381, 1.044], [0.0, 5.803, 1.044], [2.088, 7.381, 1.044], [0.0, 10.334, 3.132], [2.088, 3.055, 3.132], [0.0, 4.429, 3.132], [-2.088, 3.055, 3.132], [0.0, 11.708, 5.22], [-2.088, 7.381, 5.22], [0.0, 5.803, 5.22], [2.088, 7.381, 5.22], [-0.004, 4.399, 7.269], [0.003, 10.305, 7.27], [-2.088, 8.965, 7.306], [2.087, 8.92, 7.356], [0.058, 5.799, 9.286], [-0.054, 11.703, 9.288], [-2.088, 7.48, 9.478], [2.087, 7.566, 9.617], [-0.181, 7.981, 11.465], [0.194, 2.082, 11.464], [-0.037, 4.903, 11.622], [-0.0, 10.807, 11.625], [2.092, 7.88, 13.348], [-2.093, 4.94, 13.358], [2.078, 4.959, 13.37], [0.082, 0.512, 13.489], [-0.066, 6.414, 13.491], [-2.085, 7.87, 13.529], [-0.058, 9.36, 13.533], [0.076, 3.459, 13.533], [-2.085, 6.435, 15.368], [0.001, 10.844, 15.371], [-0.005, 4.938, 15.372], [2.092, 3.442, 15.379], [-0.046, 1.989, 15.382], [0.052, 7.894, 15.383], [2.09, 6.339, 15.395], [-2.084, 3.526, 15.403], [-0.004, 9.364, 17.354], [0.008, 0.51, 17.353], [2.092, 7.888, 17.343], [-2.089, 7.889, 17.342], [0.008, 3.457, 17.352], [-2.086, 4.933, 17.326], [2.086, 4.938, 17.323], [-0.005, 6.415, 17.353], [-0.0, 10.841, 19.29], [0.0, 1.988, 19.309], [-2.088, 3.457, 19.317], [2.089, 3.459, 19.332], [0.0, 4.933, 19.304], [-2.088, 6.414, 19.331], [2.089, 6.416, 19.318], [0.0, 7.89, 19.294], [-0.002, 0.508, 21.301], [-0.004, 3.457, 21.284], [-2.089, 4.936, 21.266], [2.089, 4.935, 21.266], [0.002, 6.413, 21.297], [-2.09, 7.894, 21.263], [2.089, 7.893, 21.265], [0.003, 9.362, 21.287]]}, "structure_relaxed_in_r2scan": {"lattice_angstrom": [[4.176, 5.905, 0.0], [-4.176, 5.905, 0.0], [-0.002, 5.11, 38.663]], "species": ["Cr", "Cr", "Cr", "Cr", "Cr", "Cr", "Cr", "Cr", "Cr", "Cr", "Cr", "Cr", "Cr", "Cr", "Cr", "Ga", "Ga", "Ga", "Sb", "Sb", "As", "As", "Ga", "Ga", "Ga", "Ga", "Sb", "Sb", "As", "Ga", "As", "Ga", "Ga", "Sb", "Ga", "Sb", "As", "Ga", "As", "Ga", "Ga", "Sb", "Ga", "Sb", "As", "Ga", "As", "Ga", "Ga", "Sb", "Ga", "Sb", "As", "As", "Ga", "Ga", "Ga", "Ga", "Sb", "Sb", "Ga", "Ga", "As", "As", "Ga", "Cr", "Cr", "Cr", "Cr", "Cr", "Cr", "Cr", "Cr", "Cr", "Cr", "Cr", "Cr", "Cr", "Cr", "Cr", "Cr", "Cr", "Cr", "Cr", "Cr", "Cr", "Cr", "Cr", "Cr", "Cr", "Cr", "Cr", "Cr", "Cr", "Cr", "Cr", "Cr", "Cr", "Cr", "Cr", "Cr", "Cr", "Cr", "Cr"], "cartesian_positions_angstrom": [[0.003, 2.775, -15.611], [0.01, 8.599, -15.599], [0.005, 5.727, -15.551], [0.007, 11.73, -15.579], [-2.089, 7.219, -15.546], [-2.144, 4.317, -15.542], [2.098, 7.211, -15.545], [2.155, 4.313, -15.543], [-2.15, 8.676, -13.823], [2.162, 8.678, -13.815], [-0.0, 4.245, -13.774], [2.017, 5.699, -13.672], [-2.001, 5.686, -13.666], [0.007, 7.298, -13.564], [0.005, 1.363, -13.562], [0.006, 10.082, -13.574], [0.006, 5.474, -11.658], [0.006, 11.533, -11.545], [2.083, 7.486, -11.553], [-2.072, 7.49, -11.558], [0.005, 10.335, -9.391], [0.004, 4.452, -9.391], [2.107, 8.985, -9.366], [-2.098, 8.985, -9.368], [0.003, 11.711, -7.298], [0.002, 5.8, -7.294], [2.088, 7.38, -7.308], [-2.083, 7.381, -7.31], [0.0, 10.334, -5.22], [2.088, 3.055, -5.22], [0.0, 4.429, -5.22], [-2.088, 3.055, -5.22], [0.0, 11.708, -3.132], [-2.088, 7.381, -3.132], [0.0, 5.803, -3.132], [2.088, 7.381, -3.132], [0.0, 10.334, -1.044], [2.088, 3.055, -1.044], [0.0, 4.429, -1.044], [-2.088, 3.055, -1.044], [0.0, 11.708, 1.044], [-2.088, 7.381, 1.044], [0.0, 5.803, 1.044], [2.088, 7.381, 1.044], [0.0, 10.334, 3.132], [2.088, 3.055, 3.132], [0.0, 4.429, 3.132], [-2.088, 3.055, 3.132], [0.0, 11.708, 5.22], [-2.088, 7.381, 5.22], [0.0, 5.803, 5.22], [2.088, 7.381, 5.22], [-0.009, 4.375, 7.245], [0.007, 10.279, 7.243], [-2.089, 8.934, 7.343], [2.087, 8.892, 7.379], [0.04, 5.778, 9.277], [-0.032, 11.684, 9.274], [-2.086, 7.504, 9.56], [2.092, 7.531, 9.644], [-0.118, 7.998, 11.519], [0.142, 2.095, 11.527], [-0.029, 4.946, 11.639], [0.021, 10.847, 11.636], [2.094, 7.921, 13.39], [-2.088, 4.931, 13.353], [2.091, 4.998, 13.372], [0.067, 0.53, 13.519], [-0.056, 6.445, 13.515], [-2.082, 7.879, 13.523], [-0.041, 9.407, 13.551], [0.05, 3.502, 13.553], [-2.083, 6.458, 15.358], [0.006, 10.866, 15.382], [-0.0, 4.96, 15.384], [2.093, 3.462, 15.367], [-0.046, 2.01, 15.38], [0.056, 7.913, 15.378], [2.09, 6.341, 15.385], [-2.087, 3.57, 15.416], [-0.008, 9.385, 17.336], [0.01, 0.528, 17.33], [2.094, 7.909, 17.327], [-2.085, 7.91, 17.292], [0.014, 3.478, 17.33], [-2.082, 4.953, 17.297], [2.09, 4.955, 17.291], [-0.003, 6.44, 17.33], [0.005, 10.857, 19.218], [0.008, 2.001, 19.232], [-2.087, 3.477, 19.235], [2.094, 3.475, 19.252], [0.005, 4.945, 19.227], [-2.087, 6.434, 19.257], [2.09, 6.436, 19.247], [-0.0, 7.908, 19.223], [-0.001, 0.527, 21.181], [-0.001, 3.473, 21.15], [-2.093, 4.957, 21.144], [2.1, 4.944, 21.141], [0.004, 6.425, 21.179], [-2.084, 7.91, 21.135], [2.091, 7.907, 21.14], [0.008, 9.381, 21.179]]}}], "notes_on_the_results": {"notes": ["at electron barriers under 0.19 eV the Fermi level is inside r²SCAN's own conduction band, whose electrons may hold the barrier up", "the search could add or remove atoms at the chemical potentials given, as if from a reservoir, and the interface energy includes what that gained; had the two crystals been their only source, with pure elements left over or the alloy's proportions shifted, the same cells would give 1.60 J/m², or less if those elements reacted in turn"]}, "run_times": ["structure search with the learned potential PET-MAD, 4 runs (104 to 116 atoms): 487 to 705 s each on 16 vCPUs (AMD EPYC).", "r²SCAN relaxation in our DFT code, 4 runs (104 to 116 atoms): 146 to 199 s each on 16 vCPUs (AMD EPYC).", "r²SCAN single point in our DFT code (116 atoms): 1,066 s on 16 vCPUs (Intel Xeon).", "r²SCAN single point in our DFT code, 3 runs (104 to 112 atoms): 150 to 489 s each on 16 vCPUs (AMD EPYC, Intel Xeon)."]}